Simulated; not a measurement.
{"conductor": "Al3Sc (L12)", "boundary": "Σ35 (513)[11-2] symmetric tilt boundary", "disorientation_deg": 34.0, "series": ["The resistance of grain boundaries in Al3Sc (L12): symmetric tilt about [11-2]", "The resistance of the Σ35 (513)[11-2] symmetric tilt boundary in cubic conductors"], "method": "Landauer transmission at zero bias between two semi-infinite perfect crystals, from plane-wave PAW DFT in our DFT code, in r²SCAN, PBEsol and LAK (the meta-GGA of Lebeda, Aschebrock and Kümmel), all on one structure. The junction's potential comes from a slab of 280 atoms, with about 15 Å or more of each crystal, k-points that span 57 Å or more, Fermi–Dirac occupations at 300 K and no search for lower electronic states. Each crystal's potential comes from a bulk run of its own. The plane waves fade out smoothly around 330 eV in r²SCAN, 300 eV in PBEsol and 570 eV in LAK. The conductance per area, G, is averaged over the electrons' energies at 300 K, with the atoms at rest, and is summed over 353 inequivalent k-points in r²SCAN, which the program refined. With G₁ and G₂ the perfect crystals' ballistic conductances, the specific resistance is 1/G − (1/G₁ + 1/G₂)/2, a formula that takes the arriving electrons' directions to be randomised. 1 fΩ m² is 10⁻¹⁵ Ω m². In r²SCAN, PBEsol and LAK we left out the program's second self-consistent run, at 300 K and on refined k-points.", "structure_found_by": "The clean boundary is flat, ordered and at 0 K. 982 trials on interatomic potentials, ranked by the learned potential PET-MAD, proposed its forms, at the crystal's own composition. r²SCAN relaxed the best in a periodic bicrystal, whose boundaries are about 13 Å apart, and this is the lowest that ended soundly, or the simplest that ties with it. It was then set between two perfect crystals at r²SCAN's lattice, which were held at the offset of that bicrystal's grains, and r²SCAN relaxed the 18 Å between them again, in a slab with about 7 Å or more of each.", "tests": "On 15 ordered grain boundaries in 11 conductors, 25 Å of each crystal in the slab changed the resistance by at most 0.5%. Relaxing a region about 10 Å thicker around each of those boundaries changed its resistance by at most 2%. As a second code, SIESTA with TBtrans repeated 200 of our smaller ordered boundaries in PBEsol, on the same structures and by the same formula. Of those, 95 had a guest, and 183 were drawn at random. It gave no result on 2 more. Our DFT code's whole resistance differed from SIESTA's by a median 1.3%, and by at most 20%.", "lab_check": "We found no usable measurement of the resistance of a boundary or fault in such a compound. On elemental metals' clean boundaries this method missed its lab check, as in earlier studies, since real polycrystals resisted up to several times as much.", "results": {"r²SCAN": {"specific_resistance_fOhm_m2": 1.99, "conductance_per_fOhm_m2": 0.2674, "perfect_crystal's_ballistic_conductance_per_fOhm_m2": 0.571, "percent_of_channels_reflected": 53.2, "program's_estimate_of_the_k_sum's_error_in_the_conductance_percent": 0.7}, "PBEsol": {"specific_resistance_fOhm_m2": 1.96, "conductance_per_fOhm_m2": 0.2698, "perfect_crystal's_ballistic_conductance_per_fOhm_m2": 0.574, "percent_of_channels_reflected": 53.0, "program's_estimate_of_the_k_sum's_error_in_the_conductance_percent": 0.7}, "LAK": {"specific_resistance_fOhm_m2": 2.02, "conductance_per_fOhm_m2": 0.2651, "perfect_crystal's_ballistic_conductance_per_fOhm_m2": 0.57, "percent_of_channels_reflected": 53.5, "program's_estimate_of_the_k_sum's_error_in_the_conductance_percent": 0.7}}, "range_across_methods_as_percent_of_their_mean": 2.8, "resistivity_that_one_such_boundary_across_a_line_every_10_nm_would_add_uOhm_cm": {"r²SCAN": 19.9, "PBEsol": 19.6, "LAK": 20.2}, "copper_calculated_likewise": {"boundary": "Σ5 (210)[001] symmetric tilt boundary", "specific_resistance_fOhm_m2": {"r²SCAN": 0.142, "PBEsol": 0.14, "LAK": 0.146}, "this_boundary's_over_that": {"r²SCAN": 14, "PBEsol": 14, "LAK": 14}}, "the_boundary": {"about": "In r²SCAN, for the clean boundary in the periodic bicrystal. A bond joins unlike atoms within 3.61 Å. An atom is disturbed if its neighbours lie, as a root mean square, over a tenth of the shortest bond from their places in either grain.", "lattice_constants_A": [4.087, 4.087, 4.087], "energy_J_m2": 1.057, "excess_volume_A3_per_A2": 0.42, "repeat's_area_A2": 98.8, "the_boundary's_plane_is": "a mirror", "disturbed_atoms_per_nm2": 24.3, "net_bonds_missing_per_nm2": 6.1, "shortest_distances_A": {"bicrystal": {"Al–Al": 2.59, "Al–Sc": 2.73, "Sc–Sc": 2.87}, "bulk": {"Al–Al": 2.89, "Al–Sc": 2.89, "Sc–Sc": 4.09}}}, "its_electrons": {"method": "r²SCAN", "percent_reflected_at_0.15_eV_below_the_Fermi_level_at_it_and_0.15_eV_above": [52, 53, 54]}, "structure": {"repeat_in_the_plane_A": [[10.0101, 0.0, 0.0], [-1.6684, 9.8701, 0.0]], "lower_crystal": {"fills_the_heights_below_A": 3.665, "vectors_A": [[10.0101, 0.0, 0.0], [-1.6684, 9.8701, 0.0], [1.6684, 3.666, 0.6908]], "atoms_A": [["Sc", 2.503, 8.037, 6.083], ["Al", 1.668, 10.434, 7.464], ["Al", 1.668, 7.896, 8.846], ["Al", 4.171, 9.165, 8.155]]}, "atoms_between_A": [["Al", 6.674, 1.968, 4.011], ["Al", 0.826, 6.91, 4.02], ["Al", 1.674, 1.969, 4.023], ["Sc", 5.837, 6.903, 4.015], ["Al", 8.343, 5.637, 4.706], ["Al", 4.18, 0.699, 4.704], ["Al", 3.335, 5.636, 4.708], ["Sc", 9.181, 0.701, 4.705], ["Al", 0.004, 9.303, 5.404], ["Al", 5.832, 4.367, 5.404], ["Al", 5.011, 9.299, 5.405], ["Sc", 0.836, 4.363, 5.394], ["Al", 3.343, 3.098, 6.089], ["Al", 7.516, 8.03, 6.082], ["Al", 8.338, 3.103, 6.077], ["Sc", 2.509, 8.034, 6.093], ["Sc", 5.847, 1.828, 6.775], ["Al", 5.001, 6.765, 6.793], ["Al", 0.0, 6.757, 6.789], ["Al", 0.825, 1.83, 6.799], ["Al", 8.346, 0.552, 7.454], ["Al", 2.517, 5.489, 7.465], ["Al", 3.346, 0.57, 7.47], ["Sc", 7.497, 5.489, 7.472], ["Al", -0.011, 4.227, 8.181], ["Sc", -0.818, 9.17, 8.186], ["Al", 4.16, 9.164, 8.188], ["Al", 4.997, 4.215, 8.207], ["Al", 6.661, 7.897, 8.818], ["Al", 1.689, 7.889, 8.811], ["Sc", 2.494, 2.955, 8.837], ["Al", 7.53, 2.957, 8.851], ["Al", -0.888, 6.631, 9.564], ["Al", 4.987, 1.695, 9.597], ["Al", 0.012, 1.687, 9.609], ["Sc", 4.142, 6.617, 9.632], ["Sc", 7.546, 0.441, 10.174], ["Al", 1.625, 5.318, 10.194], ["Al", 6.66, 5.341, 10.2], ["Al", 2.58, 0.462, 10.28], ["Al", 8.322, 9.045, 10.97], ["Sc", 9.1, 4.114, 11.02], ["Al", 3.382, 9.073, 11.027], ["Al", 4.088, 4.063, 11.019], ["Sc", 0.89, 7.754, 11.421], ["Al", 6.606, 2.788, 11.532], ["Al", 5.952, 7.774, 11.543], ["Al", 1.646, 2.793, 11.561], ["Al", 9.142, 1.607, 12.856], ["Al", 8.46, 6.663, 12.856], ["Al", 3.355, 6.674, 12.856], ["Al", 1.558, 0.261, 12.856], ["Al", 0.953, 5.287, 12.856], ["Al", 6.835, 0.259, 12.856], ["Sc", 4.17, 1.605, 12.856], ["Sc", 5.905, 5.205, 12.856], ["Al", 1.646, 2.793, 14.151], ["Al", 5.952, 7.774, 14.169], ["Al", 6.606, 2.788, 14.18], ["Sc", 0.89, 7.754, 14.291], ["Al", 4.088, 4.063, 14.693], ["Al", 3.382, 9.073, 14.685], ["Sc", 9.1, 4.114, 14.692], ["Al", 8.322, 9.045, 14.742], ["Al", 2.58, 0.462, 15.432], ["Al", 6.66, 5.341, 15.512], ["Al", 1.625, 5.318, 15.518], ["Sc", 7.546, 0.441, 15.538], ["Sc", 4.142, 6.617, 16.08], ["Al", 0.012, 1.687, 16.103], ["Al", 4.987, 1.695, 16.115], ["Al", -0.888, 6.631, 16.148], ["Al", 7.53, 2.957, 16.861], ["Sc", 2.494, 2.955, 16.875], ["Al", 1.689, 7.889, 16.901], ["Al", 6.661, 7.897, 16.895], ["Al", 4.997, 4.215, 17.505], ["Al", 4.16, 9.164, 17.524], ["Sc", -0.818, 9.17, 17.526], ["Al", -0.011, 4.227, 17.531], ["Sc", 7.497, 5.489, 18.24], ["Al", 3.346, 0.57, 18.242], ["Al", 2.517, 5.489, 18.247], ["Al", 8.346, 0.552, 18.258], ["Al", 0.825, 1.83, 18.913], ["Al", 0.0, 6.757, 18.923], ["Al", 5.001, 6.765, 18.919], ["Sc", 5.847, 1.828, 18.937], ["Al", 3.343, 3.098, 19.624], ["Al", 7.516, 8.03, 19.63], ["Al", 8.338, 3.103, 19.636], ["Sc", 2.509, 8.034, 19.619], ["Al", 0.004, 9.303, 20.308], ["Al", 5.832, 4.367, 20.308], ["Al", 5.011, 9.299, 20.307], ["Sc", 0.836, 4.363, 20.319], ["Al", 8.343, 5.637, 21.006], ["Al", 4.18, 0.699, 21.009], ["Al", 3.335, 5.636, 21.004], ["Sc", 9.181, 0.701, 21.007], ["Al", 6.674, 1.968, 21.701], ["Al", 0.826, 6.91, 21.692], ["Al", 1.674, 1.969, 21.689], ["Sc", 5.837, 6.903, 21.697]], "upper_crystal": {"fills_the_heights_above_A": 22.047, "vectors_A": [[-10.0101, 0.0, 0.0], [1.6684, -9.8701, 0.0], [-1.6684, -3.666, 0.6908]], "atoms_A": [["Sc", 5.839, 1.833, 18.939], ["Al", 6.673, -0.564, 20.32], ["Al", 6.673, 1.974, 21.702], ["Al", 4.171, 0.705, 21.011]]}}, "run_times": ["r²SCAN relaxation between two leads, in our DFT code (184 atoms): 112 s on 32 vCPUs (Intel Xeon).", "r²SCAN transmission in our DFT code (280 atoms): 172 s on one H100.", "PBEsol transmission in our DFT code (280 atoms): 153 s on one H100.", "LAK transmission in our DFT code (280 atoms): 290 s on one H100."]}